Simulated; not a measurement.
{"formula": "CaFeO3", "space_group": "Imma", "property": "magnetic ordering temperature, exchange couplings and magnons", "method": {"name": "r²SCAN linear response, with a classical Monte Carlo", "program": "The DFT code and UppASD 6.0.2"}, "notes": ["These values belong to the calculated collinear order, which may well not be the real one, and another order would have others.", "The spins are turned slightly, with all the electrons free to relax, and the energy is mapped on E = −Σ J e·e over pairs of unit vectors, so a positive J favours parallel spins.", "The response leaves out the U with which the crystal was relaxed.", "The model leaves out anisotropy, which can hold a collinear order against a small gain.", "The Curie–Weiss temperature is much rougher than an ordering temperature, and can have the wrong sign where couplings compete.", "A coupling's neighbours are the number of such pairs that an atom of its first site has, on average.", "An element's sites are numbered as they come in the structure.", "The remaining notes are on the crystal's structure and ground state.", "r²SCAN+U can choose the wrong magnetic order, or give one to a crystal that really has none."], "caution": "Some of these results are doubtful; see the notes after them.", "values": {"curie_temperature_K": null, "mean_field_temperature_K": 680, "curie_weiss_temperature_K": 679, "model_keeps_the_order": false, "magnon_bandwidth_meV": null, "mean_spins_with_what_they_induce_μB": {"Fe": 3.94}, "chief_couplings": [{"pair": "Fe–Fe", "distance_Å": 3.75, "neighbours": 2, "J_meV": 40.1}, {"pair": "Fe–Fe", "distance_Å": 3.78, "neighbours": 4, "J_meV": 42.8}, {"pair": "Fe–Fe", "distance_Å": 5.32, "neighbours": 8, "J_meV": -4.2}, {"pair": "Fe–Fe", "distance_Å": 5.32, "neighbours": 2, "J_meV": -2.1}, {"pair": "Fe–Fe", "distance_Å": 5.38, "neighbours": 2, "J_meV": -1.7}, {"pair": "Fe–Fe", "distance_Å": 7.56, "neighbours": 4, "J_meV": -3.0}, {"pair": "Fe–Fe", "distance_Å": 11.34, "neighbours": 4, "J_meV": -2.4}, {"pair": "Fe–Fe", "distance_Å": 11.34, "neighbours": 8, "J_meV": 0.0}]}, "structure": {"cell": {"a": 5.317, "b": 7.501, "c": 5.377}, "sites": [["Ca", "4e", 0, 0.25, 0.4916], ["Fe", "4a", 0, 0, 0], ["O", "4e", 0, 0.25, 0.9247], ["O", "8g", 0.25, 0.041, 0.25]], "relaxed_in": "r²SCAN+U (U = 2.5 eV on Fe)", "starting_structure": "a calculated one from the Alexandria database"}, "ground_state": {"method": "r²SCAN+U", "program": "dft", "energy_above_hull_meV_per_atom": 9, "magnetic_order": "ferromagnetic"}, "notes_on_the_results": {"notes": ["An oxide or a halide without a gap is often a false metal, whose couplings can be far from the real crystal's.", "In this calculation it is a metal. The moments on O1 (0.18 μB) and O2 (0.18 μB) count as induced, and not as spins. Induced moments are by Hirshfeld's partitioning.", "All of one atom's couplings add up to: Fe +175 meV. The model fades them out between 12 and 24 Å, and each sum is of the faded ones, though the chief couplings are given whole.", "Cooled in UppASD, the model ends in a spiral with a period of about 48 Å, 0.12 meV per spin below this order. That gain is 0.1% of the cooled state's energy. In that state the Fe–Fe pairs at 3.78 Å that are parallel in this order have a mean cosine of +0.96, and the Fe–Fe pairs at 11.34 Å that are parallel in this order have a mean cosine of +0.58.", "In a classical Monte Carlo (UppASD) the cooled state orders at 280 K, against 680 K in mean field. Since that state isn't the collinear order that was calculated, only the mean-field figure, which is nearly the same for both, is given as a value.", "The response is on a k-mesh of 1,000 points, with a smearing of 0.1 eV.", "A metal's distant couplings converge slowly. In our test on 142 metals of up to 16 atoms, by the force theorem, a k-mesh 1.5 times as fine, with the couplings faded out by 36 Å, changed the mean-field temperature by a median 1%. It changed those stiffnesses and magnon speeds that we would give as values by a median 3%, and one in ten by over 14%, and it reversed the order's stability against small turns in 9 of the metals.", "The remaining notes are on the crystal's structure and ground state.", "The crystal lies 9 meV per atom above another structure of this formula, one from the Materials Project in space group Pnma.", "The crystal comes out as a metal with its U, which suits insulators: a U favours moments, and an order of charges or orbitals that would open a gap can be missed."]}, "run_times": {"this_property": ["r²SCAN single point (10 atoms, 5×5×5 k-mesh, spin-polarised, light settings): 15 s on 4 vCPUs (Intel Xeon).", "r²SCAN single point with exchange couplings (10 atoms, 10×10×10 k-mesh, spin-polarised): 9.1 min on 4 vCPUs (Intel Xeon).", "UppASD, classical Heisenberg Monte Carlo temperature scan with the model's ground state and spin waves (2 spins and 1,044 couplings per cell, supercells of some thousands of spins): 6.2 min on 2 vCPUs (AMD EPYC).", "Together these used 50 vCPU-minutes."]}}